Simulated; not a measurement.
{"formula": "ZrO2", "space_group": "Pbca", "property": "quasiparticle band gap", "method": {"name": "G₀W₀ from r²SCAN, without phonons or spin–orbit coupling, but for the values that name the coupling", "program": "dft", "known_error": "In our tests on 47 oxides of early transition metals, G₀W₀ from r²SCAN was nearly always too wide: by 0.3 eV on average against ten band gaps, and by 1.2 against 37 edges of absorption. With Ti, V or Cr that is probably partly because our basis is incomplete."}, "notes": ["For the gap with spin–orbit coupling, each band edge is moved as the coupling moves it in r²SCAN.", "Excitons absorb light below this gap: by some tens of meV in a covalent semiconductor, by up to several tenths of an eV in an oxide, and by 1 to 4 eV where molecular ions or separate groups, such as NO₂⁻ or VO₄³⁻, hold them.", "The DFT code gives the quasiparticle levels, and our own scripts extrapolate them in plane waves and k-points and interpolate them onto a denser mesh of k-points.", "Coordinates of k are in the reciprocal axes of the conventional cell.", "The remaining notes are on the crystal's structure and ground state.", "A crystal with this formula and space group has been made, but this one began from another, predicted structure, and needn't have the same arrangement of atoms."], "caution": "Some of these results are doubtful; see the notes after them.", "structure": {"cell": {"a": 5.206, "b": 5.327, "c": 10.224}, "sites": [["Zr", "8c", 0.0413, 0.1583, 0.1381], ["O", "8c", 0.1721, 0.6636, 0.5322], ["O", "8c", 0.2481, 0.5877, 0.7751]], "relaxed_in": "r²SCAN", "starting_structure": "a calculated one from the Alexandria database"}, "values": {"band_gap_eV": 5.52, "gap_type": "direct, or nearly so", "valence_top_at": "Γ", "conduction_bottom_at": "Γ", "least_direct_gap_eV": 5.52, "numerical_error_eV": 0.08, "quasiparticle_weight_at_valence_top": 0.76, "quasiparticle_weight_at_conduction_bottom": 0.81, "gap_between_the_same_states_in_r²SCAN_eV": 4.11, "gap_between_the_same_states_with_bare_exchange_eV": 14.5, "band_gap_with_spin_orbit_eV": 5.52, "least_direct_gap_with_spin_orbit_eV": 5.52}, "measured": ["Measured on ZrO2 (P21/c): band gap 5.5 eV.", "Measured on ZrO2 (phase not stated): band gap 5.8 eV (indirect).", "Measured on ZrO2 (monoclinic, P21/c): smallest direct gap 5.3 eV (electron energy loss spectroscopy)."], "ground_state": {"method": "r²SCAN", "program": "dft", "energy_above_hull_meV_per_atom": 9, "band_gap_eV": 4.11, "magnetic_order": "none"}, "notes_on_the_results": {"notes": ["Other k-points, in another valley or along a flat band, lie so near an edge in energy that whether the gap is direct is too close to tell. Taken at face value, the valence band is 0.03 eV lower at the zone-boundary point k = (0, 0, 0.5) than at Γ.", "On 18 k-points, with the screening and the empty bands cut off at 100 eV, G₀W₀'s gap is an unconverged 5.18 eV. Extrapolating the mesh, from 8 and 18 points, changes that by 0.00 eV. Extrapolating the basis, by runs with harder PAW files and cutoffs of up to 260 eV on a coarser mesh, and by a remainder that is fitted to higher cutoffs in small cells, changes it by +0.34 eV. The numerical error is about ±0.08 eV, mostly from the basis.", "Spin–orbit coupling changes r²SCAN's gap by under 0.02 eV.", "The remaining notes are on the crystal's structure and ground state.", "The crystal lies 9 meV per atom above another structure of this formula, a measured one (COD 2300296) in space group P2_1/c."]}, "run_times": {"this_property": ["G₀W₀@r²SCAN quasiparticle energies with their ground state, 3 runs (24 atoms): from 44 s (4 k-points, 740 bands, 100 eV screening cutoff) to 87 s (8 k-points, 740 bands, 100 eV screening cutoff) on 4 vCPUs (Intel Xeon), summing to 3.5 min.", "G₀W₀@r²SCAN quasiparticle energies with their ground state, 3 runs (24 atoms): from 24 s (18 k-points, 740 bands, 100 eV screening cutoff) to 4.1 min (4 k-points, 2,795 bands, 260 eV screening cutoff) on 16 vCPUs, summing to 4.9 min.", "r²SCAN single point with band energies (24 atoms, 36 k-points, bands at 8 k-points): 14 s on 4 vCPUs (Intel Xeon).", "r²SCAN+SOC single point with band energies (24 atoms, 36 k-points, with a search for the band edges over many further k-points): 14 s on 16 vCPUs (AMD EPYC).", "Together these used 97 vCPU-minutes."]}}